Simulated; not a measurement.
{"formula": "C13H20Cl2N2Ru", "space_group": "Cc", "property": "electric field gradients and quadrupole couplings", "method": {"name": "r²SCAN+rVV10", "program": "dft", "known_error": "In our tests on 74 crystals, 83 quadrupole couplings of various elements lay typically 10% from the measured ones, and within 25% four times in five, though small ones can be far off."}, "notes": ["The gradients are for atoms at rest. Vzz is the tensor's principal value of largest size. A coupling is the size of eQVzz/h, for the isotope's tabulated quadrupole moment Q (Stone, IAEA, INDC(NDS)-0833, 2021). A site's number counts its element's sites in the structure's order.", "Our tests had no ²H, and no ¹⁴N in a molecule. Where water or a CH₃, NH₃ or NH₄ group turns, a measured coupling is an average, and can be far smaller.", "The remaining notes are on the crystal's structure and ground state.", "In a crystal of molecules, the gap in r²SCAN+rVV10 was typically 35 to 45% narrower than by G₀W₀ in our tests."], "caution": "Some of these results are doubtful; see the notes after them.", "structure": {"cell": {"a": 11.863, "b": 10.876, "c": 11.099, "beta": 93.6}, "sites": [["N", "4a", -0.0032, 0.0866, -0.0082], ["N", "4a", 0.0164, 0.1036, 0.5543], ["H", "4a", 0.0743, 0.1774, 0.1486], ["H", "4a", 0.0988, 0.0621, 0.7269], ["H", "4a", 0.1123, 0.3977, 0.1582], ["H", "4a", 0.118, 0.3335, 0.0119], ["H", "4a", 0.106, 0.4621, 0.4161], ["H", "4a", 0.2048, 0.4707, 0.7545], ["H", "4a", 0.19, 0.2522, 0.431], ["H", "4a", 0.2122, 0.0103, 0.9442], ["H", "4a", 0.2365, 0.1963, 0.583], ["H", "4a", 0.2414, 0.1538, 0.8772], ["H", "4a", 0.2878, 0.3368, 0.7397], ["H", "4a", 0.3273, 0.4759, 0.6715], ["H", "4a", 0.2948, 0.2987, 0.0292], ["H", "4a", 0.3327, 0.0274, 0.86], ["H", "4a", 0.34, 0.2458, 0.1824], ["H", "4a", 0.4286, 0.0365, 0.2005], ["H", "4a", 0.4203, 0.1695, 0.6043], ["H", "4a", 0.4248, 0.1038, 0.4585], ["H", "4a", 0.4398, 0.4357, 0.879], ["H", "4a", 0.4838, 0.3424, 0.4327], ["Ru", "4a", 0.0159, 0.3032, 0.5575], ["C", "4a", 0.0505, 0.0923, 0.1047], ["C", "4a", 0.0619, 0.0265, 0.643], ["C", "4a", 0.0827, 0.4082, 0.0637], ["C", "4a", 0.1169, 0.4696, 0.5137], ["C", "4a", 0.1918, 0.3869, 0.5764], ["C", "4a", 0.1952, 0.2675, 0.5278], ["C", "4a", 0.255, 0.4188, 0.6933], ["C", "4a", 0.2797, 0.0738, 0.9224], ["C", "4a", 0.3367, 0.2292, 0.0859], ["C", "4a", 0.3418, 0.1089, 0.0391], ["C", "4a", 0.4178, 0.0283, 0.1029], ["C", "4a", 0.4541, 0.0933, 0.5531], ["C", "4a", 0.478, 0.4676, 0.9638], ["Cl", "4a", 0.0417, 0.2851, 0.7762], ["Cl", "4a", 0.4894, 0.2107, 0.8413]], "relaxed_in": "r²SCAN+rVV10", "starting_structure": "a measured one from the Crystallography Open Database"}, "values": {"sites": {"N1": {"Vzz_1e21_V_per_m2": -4.22, "asymmetry": 0.26, "isotope": "14N", "quadrupole_coupling_size_MHz": 2.08, "highest_NQR_line_MHz": 1.7}, "N2": {"Vzz_1e21_V_per_m2": -3.47, "asymmetry": 0.74, "isotope": "14N", "quadrupole_coupling_size_MHz": 1.72, "highest_NQR_line_MHz": 1.6}, "H1": {"Vzz_1e21_V_per_m2": 2.95, "asymmetry": 0.1, "isotope": "2H", "quadrupole_coupling_size_MHz": 0.204, "highest_NQR_line_MHz": 0.158}, "H2": {"Vzz_1e21_V_per_m2": 2.97, "asymmetry": 0.07, "isotope": "2H", "quadrupole_coupling_size_MHz": 0.205, "highest_NQR_line_MHz": 0.157}, "H3": {"Vzz_1e21_V_per_m2": 2.73, "asymmetry": 0.02, "isotope": "2H", "quadrupole_coupling_size_MHz": 0.189, "highest_NQR_line_MHz": 0.143}, "H4": {"Vzz_1e21_V_per_m2": 2.73, "asymmetry": 0.04, "isotope": "2H", "quadrupole_coupling_size_MHz": 0.189, "highest_NQR_line_MHz": 0.143}, "H5": {"Vzz_1e21_V_per_m2": 2.76, "asymmetry": 0.06, "isotope": "2H", "quadrupole_coupling_size_MHz": 0.191, "highest_NQR_line_MHz": 0.146}, "H6": {"Vzz_1e21_V_per_m2": 2.84, "asymmetry": 0.04, "isotope": "2H", "quadrupole_coupling_size_MHz": 0.197, "highest_NQR_line_MHz": 0.149}, "H7": {"Vzz_1e21_V_per_m2": 2.85, "asymmetry": 0.07, "isotope": "2H", "quadrupole_coupling_size_MHz": 0.197, "highest_NQR_line_MHz": 0.151}, "H8": {"Vzz_1e21_V_per_m2": 2.76, "asymmetry": 0.03, "isotope": "2H", "quadrupole_coupling_size_MHz": 0.191, "highest_NQR_line_MHz": 0.145}, "H9": {"Vzz_1e21_V_per_m2": 2.89, "asymmetry": 0.04, "isotope": "2H", "quadrupole_coupling_size_MHz": 0.2, "highest_NQR_line_MHz": 0.152}, "H10": {"Vzz_1e21_V_per_m2": 2.77, "asymmetry": 0.05, "isotope": "2H", "quadrupole_coupling_size_MHz": 0.191, "highest_NQR_line_MHz": 0.146}, "H11": {"Vzz_1e21_V_per_m2": 2.76, "asymmetry": 0.05, "isotope": "2H", "quadrupole_coupling_size_MHz": 0.191, "highest_NQR_line_MHz": 0.146}, "H12": {"Vzz_1e21_V_per_m2": 2.74, "asymmetry": 0.04, "isotope": "2H", "quadrupole_coupling_size_MHz": 0.189, "highest_NQR_line_MHz": 0.143}, "H13": {"Vzz_1e21_V_per_m2": 2.9, "asymmetry": 0.04, "isotope": "2H", "quadrupole_coupling_size_MHz": 0.201, "highest_NQR_line_MHz": 0.153}, "H14": {"Vzz_1e21_V_per_m2": 2.85, "asymmetry": 0.04, "isotope": "2H", "quadrupole_coupling_size_MHz": 0.197, "highest_NQR_line_MHz": 0.15}, "H15": {"Vzz_1e21_V_per_m2": 2.87, "asymmetry": 0.07, "isotope": "2H", "quadrupole_coupling_size_MHz": 0.198, "highest_NQR_line_MHz": 0.152}, "H16": {"Vzz_1e21_V_per_m2": 2.77, "asymmetry": 0.06, "isotope": "2H", "quadrupole_coupling_size_MHz": 0.192, "highest_NQR_line_MHz": 0.147}, "H17": {"Vzz_1e21_V_per_m2": 2.72, "asymmetry": 0.03, "isotope": "2H", "quadrupole_coupling_size_MHz": 0.188, "highest_NQR_line_MHz": 0.143}, "H18": {"Vzz_1e21_V_per_m2": 2.73, "asymmetry": 0.02, "isotope": "2H", "quadrupole_coupling_size_MHz": 0.189, "highest_NQR_line_MHz": 0.143}, "H19": {"Vzz_1e21_V_per_m2": 2.89, "asymmetry": 0.09, "isotope": "2H", "quadrupole_coupling_size_MHz": 0.2, "highest_NQR_line_MHz": 0.154}, "H20": {"Vzz_1e21_V_per_m2": 3.25, "asymmetry": 0.15, "isotope": "2H", "quadrupole_coupling_size_MHz": 0.225, "highest_NQR_line_MHz": 0.177}, "Ru": {"Vzz_1e21_V_per_m2": 5.93, "asymmetry": 0.77, "isotope": "101Ru", "quadrupole_coupling_size_MHz": 66.0, "highest_NQR_line_MHz": 18.1}, "C1": {"Vzz_1e21_V_per_m2": -2.56, "asymmetry": 0.41}, "C2": {"Vzz_1e21_V_per_m2": -2.24, "asymmetry": 0.12}, "C3": {"Vzz_1e21_V_per_m2": -0.76, "asymmetry": 0.94}, "C4": {"Vzz_1e21_V_per_m2": 3.19, "asymmetry": 0.22}, "C5": {"Vzz_1e21_V_per_m2": 4.29, "asymmetry": 0.14}, "C6": {"Vzz_1e21_V_per_m2": 2.32, "asymmetry": 0.23}, "C7": {"Vzz_1e21_V_per_m2": 0.94, "asymmetry": 0.58}, "C8": {"Vzz_1e21_V_per_m2": 0.97, "asymmetry": 0.53}, "C9": {"Vzz_1e21_V_per_m2": 2.2, "asymmetry": 0.23}, "C10": {"Vzz_1e21_V_per_m2": 4.33, "asymmetry": 0.14}, "C11": {"Vzz_1e21_V_per_m2": 3.17, "asymmetry": 0.21}, "C12": {"Vzz_1e21_V_per_m2": -0.83, "asymmetry": 0.89}, "C13": {"Vzz_1e21_V_per_m2": -2.05, "asymmetry": 0.16}, "Cl1": {"Vzz_1e21_V_per_m2": 16.4, "asymmetry": 0.03, "Vzz_axis": "towards a neighbouring Ru", "isotope": "35Cl", "quadrupole_coupling_size_MHz": 32.4, "highest_NQR_line_MHz": 16.2}, "Cl2": {"Vzz_1e21_V_per_m2": 18.0, "asymmetry": 0.1, "Vzz_axis": "towards a neighbouring Ru", "isotope": "35Cl", "quadrupole_coupling_size_MHz": 35.6, "highest_NQR_line_MHz": 17.8}}}, "ground_state": {"method": "r²SCAN+rVV10", "program": "dft", "energy_above_hull_meV_per_atom": 188, "magnetic_order": "none"}, "notes_on_the_results": {"notes": ["By Löwdin's projections, Cl1's p orbital along the axis of Vzz holds 1.67 electrons, and the two across it 1.94 each on average; Cl2's p orbital along the axis of Vzz holds 1.64 electrons, and the two across it 1.95 each on average. These counts move charge from anions to cations, so they compare only between sites with like neighbours, and to about 0.03 electron. In our tests such counts followed large changes of a gradient, but not always those of about 10%.", "Where the asymmetry is near 1, Vzz's sign and axis say little.", "The remaining notes are on the crystal's structure and ground state.", "Its volume ends 6% smaller than in the measured structure from which it began. The calculation leaves out thermal and zero-point expansion."]}, "run_times": {"this_property": ["r²SCAN+rVV10 single point with electric field gradients (76 atoms, 72 k-points): 49 s on 16 vCPUs (AMD EPYC).", "r²SCAN+rVV10 single point (76 atoms, 72 k-points): 1.9 min on 16 vCPUs (Intel Xeon).", "Together these used 43 vCPU-minutes."]}}